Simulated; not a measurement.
{"series": "A free film of a compound in the phase monoclinic (P2₁/c) with (011) faces, 8 layers of cations thick, at its crystal's own lattice, bare", "what_changes": "the compound", "about": "These values are gathered from the members' own records, and the series may have further members that aren't given here. A pair of members is compared in the methods that have both. The methods disagree on it if two put it in opposite orders, each by more than any stated margin, and it's otherwise too close to tell if one is within that margin. Signs are counted likewise. A percentage is null where the mean size is within the margin. Agreement between methods doesn't show that they're right.", "quantities": [{"quantity": "the mean surface energy of its two faces, in J/m²", "methods_and_checks": ["Single points, in VASP unless another code is named, on r²SCAN+rVV10 structures that the learned potential PET-MAD searched, at 0 K with static nuclei. One-shot HSE06 is HSE06's energy and levels on r²SCAN+rVV10's orbitals, without self-consistency. r²SCAN+rVV10's bare surface energies, as means over Wulff shapes, against 17 measured on oxides, nearly all by calorimetry on powders: 28% off on average (our mark is 25%), and 7 are too large in size; the changes between them are 79% off (mark 50%), and 37 of 49 go the right way. This missed our marks. The measurements disagree too: monoclinic ZrO2 has 3.45 J/m² by its heat of solution (Radha et al., 2009), and 1.93 by that of adsorbing water (Drazin and Castro, 2015). r²SCAN+rVV10's shifts of the outer atoms, against 18 from diffraction on TiO2, Al2O3, MgO and ZnO: 64% off on average (our mark is 40%), and 12 are too large in size; 16 of 18 have the right sign. This missed our marks. A search with twice the effort, from another seed, found a lower form, by over 0.02 J/m², in 0 of 40 bare films that keep their phase. The largest gain was 0.00 J/m², or 0% of their mean surface energy. The records give the forms so found, but a film with no such start may have missed as much."], "members": [{"member": "HfO2", "r²SCAN+rVV10": 1.984, "r²SCAN": 1.752, "PBEsol": 1.634, "LDA": 1.832, "one-shot HSE06": 1.614, "HSE06": 1.61}, {"member": "ZrO2", "r²SCAN+rVV10": 1.802, "r²SCAN": 1.589, "PBEsol": 1.49, "LDA": 1.689, "one-shot HSE06": 1.486, "HSE06": 1.486}, {"member": "Hf0.5Zr0.5O2", "r²SCAN+rVV10": 1.888, "r²SCAN": 1.666, "PBEsol": 1.559, "LDA": 1.757, "one-shot HSE06": 1.547, "HSE06": 1.544}], "agreement": {"margin": 0.02, "all methods": {"on_each_member's_sign": {"agree": 3, "disagree": 0}, "on_each_pair's_order": {"agree": 3, "disagree": 0}}, "r²SCAN against r²SCAN+rVV10": {"on_each_member's_sign": {"agree": 3, "disagree": 0}, "on_each_pair's_order": {"agree": 3, "disagree": 0}, "mean_difference": -0.222, "mean_absolute_difference_as_percent_of_the_mean_size": 11.8, "mean_absolute_difference_in_changes_between_members_as_percent_of_their_mean_size": 10.4}, "PBEsol against r²SCAN+rVV10": {"on_each_member's_sign": {"agree": 3, "disagree": 0}, "on_each_pair's_order": {"agree": 3, "disagree": 0}, "mean_difference": -0.33, "mean_absolute_difference_as_percent_of_the_mean_size": 17.5, "mean_absolute_difference_in_changes_between_members_as_percent_of_their_mean_size": 20.9}, "LDA against r²SCAN+rVV10": {"on_each_member's_sign": {"agree": 3, "disagree": 0}, "on_each_pair's_order": {"agree": 3, "disagree": 0}, "mean_difference": -0.132, "mean_absolute_difference_as_percent_of_the_mean_size": 7.0, "mean_absolute_difference_in_changes_between_members_as_percent_of_their_mean_size": 21.4}, "one-shot HSE06 against r²SCAN+rVV10": {"on_each_member's_sign": {"agree": 3, "disagree": 0}, "on_each_pair's_order": {"agree": 3, "disagree": 0}, "mean_difference": -0.342, "mean_absolute_difference_as_percent_of_the_mean_size": 18.1, "mean_absolute_difference_in_changes_between_members_as_percent_of_their_mean_size": 29.7}, "HSE06 against r²SCAN+rVV10": {"on_each_member's_sign": {"agree": 3, "disagree": 0}, "on_each_pair's_order": {"agree": 3, "disagree": 0}, "mean_difference": -0.345, "mean_absolute_difference_as_percent_of_the_mean_size": 18.2, "mean_absolute_difference_in_changes_between_members_as_percent_of_their_mean_size": 31.9}}}, {"quantity": "the film's energy over the compound's usual crystal, in meV per cation", "methods_and_checks": ["Single points, in VASP unless another code is named, on r²SCAN+rVV10 structures that the learned potential PET-MAD searched, at 0 K with static nuclei. One-shot HSE06 is HSE06's energy and levels on r²SCAN+rVV10's orbitals, without self-consistency. r²SCAN+rVV10's bare surface energies, as means over Wulff shapes, against 17 measured on oxides, nearly all by calorimetry on powders: 28% off on average (our mark is 25%), and 7 are too large in size; the changes between them are 79% off (mark 50%), and 37 of 49 go the right way. This missed our marks. The measurements disagree too: monoclinic ZrO2 has 3.45 J/m² by its heat of solution (Radha et al., 2009), and 1.93 by that of adsorbing water (Drazin and Castro, 2015). r²SCAN+rVV10's shifts of the outer atoms, against 18 from diffraction on TiO2, Al2O3, MgO and ZnO: 64% off on average (our mark is 40%), and 12 are too large in size; 16 of 18 have the right sign. This missed our marks. A search with twice the effort, from another seed, found a lower form, by over 0.02 J/m², in 0 of 40 bare films that keep their phase. The largest gain was 0.00 J/m², or 0% of their mean surface energy. The records give the forms so found, but a film with no such start may have missed as much."], "members": [{"member": "HfO2", "r²SCAN+rVV10": 576.9, "r²SCAN": 509.5, "PBEsol": 475.2, "LDA": 532.8, "one-shot HSE06": 469.5, "HSE06": 468.1}, {"member": "ZrO2", "r²SCAN+rVV10": 533.2, "r²SCAN": 470.3, "PBEsol": 441.0, "LDA": 499.9, "one-shot HSE06": 439.8, "HSE06": 439.8}, {"member": "Hf0.5Zr0.5O2", "r²SCAN+rVV10": 553.8, "r²SCAN": 488.7, "PBEsol": 457.2, "LDA": 515.3, "one-shot HSE06": 453.7, "HSE06": 453.0}], "agreement": {"margin": 3.0, "all methods": {"on_each_member's_sign": {"agree": 3, "disagree": 0}, "on_each_pair's_order": {"agree": 3, "disagree": 0}}, "r²SCAN against r²SCAN+rVV10": {"on_each_member's_sign": {"agree": 3, "disagree": 0}, "on_each_pair's_order": {"agree": 3, "disagree": 0}, "mean_difference": -65.1, "mean_absolute_difference_as_percent_of_the_mean_size": 11.7, "mean_absolute_difference_in_changes_between_members_as_percent_of_their_mean_size": 10.3}, "PBEsol against r²SCAN+rVV10": {"on_each_member's_sign": {"agree": 3, "disagree": 0}, "on_each_pair's_order": {"agree": 3, "disagree": 0}, "mean_difference": -96.8, "mean_absolute_difference_as_percent_of_the_mean_size": 17.5, "mean_absolute_difference_in_changes_between_members_as_percent_of_their_mean_size": 21.7}, "LDA against r²SCAN+rVV10": {"on_each_member's_sign": {"agree": 3, "disagree": 0}, "on_each_pair's_order": {"agree": 3, "disagree": 0}, "mean_difference": -38.6, "mean_absolute_difference_as_percent_of_the_mean_size": 7.0, "mean_absolute_difference_in_changes_between_members_as_percent_of_their_mean_size": 24.7}, "one-shot HSE06 against r²SCAN+rVV10": {"on_each_member's_sign": {"agree": 3, "disagree": 0}, "on_each_pair's_order": {"agree": 3, "disagree": 0}, "mean_difference": -100.0, "mean_absolute_difference_as_percent_of_the_mean_size": 18.1, "mean_absolute_difference_in_changes_between_members_as_percent_of_their_mean_size": 32.0}, "HSE06 against r²SCAN+rVV10": {"on_each_member's_sign": {"agree": 3, "disagree": 0}, "on_each_pair's_order": {"agree": 3, "disagree": 0}, "mean_difference": -101.0, "mean_absolute_difference_as_percent_of_the_mean_size": 18.2, "mean_absolute_difference_in_changes_between_members_as_percent_of_their_mean_size": 35.2}}}, {"quantity": "the film's gap, in eV", "methods_and_checks": ["Single points, in VASP unless another code is named, on r²SCAN+rVV10 structures that the learned potential PET-MAD searched, at 0 K with static nuclei. One-shot HSE06 is HSE06's energy and levels on r²SCAN+rVV10's orbitals, without self-consistency. The crystals' ionisation energies in HSE06, one-shot or self-consistent, against 9 from photoemission on oxides and GaN: 7% off on average (our mark is 10%), and 3 are too large in size; the changes between them are 71% off (mark 50%), and 24 of 27 go the right way. This missed our marks. A search with twice the effort, from another seed, found a lower form, by over 0.02 J/m², in 0 of 40 bare films that keep their phase. The largest gain was 0.00 J/m², or 0% of their mean surface energy. The records give the forms so found, but a film with no such start may have missed as much. One-shot gaps are wider than self-consistent ones by 10% in TiO2, 32% in CeO2, and within 5% of them in our other compounds that had both."], "members": [{"member": "HfO2", "r²SCAN+rVV10": 4.5, "one-shot HSE06": 5.5, "HSE06": 5.37}, {"member": "ZrO2", "r²SCAN+rVV10": 4.19, "one-shot HSE06": 5.38, "HSE06": 5.28}, {"member": "Hf0.5Zr0.5O2", "r²SCAN+rVV10": 4.2, "one-shot HSE06": 5.4, "HSE06": 5.27}], "agreement": {"margin": 0.05, "all methods": {"on_each_member's_sign": {"agree": 3, "disagree": 0}, "on_each_pair's_order": {"agree": 2, "disagree": 0, "too_close_to_tell": 1}}, "one-shot HSE06 against r²SCAN+rVV10": {"on_each_member's_sign": {"agree": 3, "disagree": 0}, "on_each_pair's_order": {"agree": 2, "disagree": 0, "too_close_to_tell": 1}, "mean_difference": 1.13, "mean_absolute_difference_as_percent_of_the_mean_size": 26.3, "mean_absolute_difference_in_changes_between_members_as_percent_of_their_mean_size": 64.5}, "HSE06 against r²SCAN+rVV10": {"on_each_member's_sign": {"agree": 3, "disagree": 0}, "on_each_pair's_order": {"agree": 2, "disagree": 0, "too_close_to_tell": 1}, "mean_difference": 1.01, "mean_absolute_difference_as_percent_of_the_mean_size": 23.5, "mean_absolute_difference_in_changes_between_members_as_percent_of_their_mean_size": 71.0}}}, {"quantity": "the crystal's ionisation energy through the film's faces, as their mean, in eV", "methods_and_checks": ["Single points, in VASP unless another code is named, on r²SCAN+rVV10 structures that the learned potential PET-MAD searched, at 0 K with static nuclei. One-shot HSE06 is HSE06's energy and levels on r²SCAN+rVV10's orbitals, without self-consistency. The crystals' ionisation energies in HSE06, one-shot or self-consistent, against 9 from photoemission on oxides and GaN: 7% off on average (our mark is 10%), and 3 are too large in size; the changes between them are 71% off (mark 50%), and 24 of 27 go the right way. This missed our marks. A search with twice the effort, from another seed, found a lower form, by over 0.02 J/m², in 0 of 40 bare films that keep their phase. The largest gain was 0.00 J/m², or 0% of their mean surface energy. The records give the forms so found, but a film with no such start may have missed as much. One-shot gaps are wider than self-consistent ones by 10% in TiO2, 32% in CeO2, and within 5% of them in our other compounds that had both."], "members": [{"member": "HfO2", "r²SCAN+rVV10": 6.36, "one-shot HSE06": 7.1, "HSE06": 7.02}, {"member": "ZrO2", "r²SCAN+rVV10": 6.29, "one-shot HSE06": 7.02, "HSE06": 6.94}, {"member": "Hf0.5Zr0.5O2", "r²SCAN+rVV10": 6.31, "one-shot HSE06": 7.04, "HSE06": 6.97}], "agreement": {"margin": 0.05, "all methods": {"on_each_member's_sign": {"agree": 3, "disagree": 0}, "on_each_pair's_order": {"agree": 1, "disagree": 0, "too_close_to_tell": 2}}, "one-shot HSE06 against r²SCAN+rVV10": {"on_each_member's_sign": {"agree": 3, "disagree": 0}, "on_each_pair's_order": {"agree": 1, "disagree": 0, "too_close_to_tell": 2}, "mean_difference": 0.733, "mean_absolute_difference_as_percent_of_the_mean_size": 11.6, "mean_absolute_difference_in_changes_between_members_as_percent_of_their_mean_size": null}, "HSE06 against r²SCAN+rVV10": {"on_each_member's_sign": {"agree": 3, "disagree": 0}, "on_each_pair's_order": {"agree": 1, "disagree": 0, "too_close_to_tell": 2}, "mean_difference": 0.657, "mean_absolute_difference_as_percent_of_the_mean_size": 10.4, "mean_absolute_difference_in_changes_between_members_as_percent_of_their_mean_size": null}}}, {"quantity": "the mean surface stress, in N/m", "methods_and_checks": ["Single points, in VASP unless another code is named, on r²SCAN+rVV10 structures that the learned potential PET-MAD searched, at 0 K with static nuclei. One-shot HSE06 is HSE06's energy and levels on r²SCAN+rVV10's orbitals, without self-consistency. It hasn't been checked against measurements. A search with twice the effort, from another seed, found a lower form, by over 0.02 J/m², in 0 of 40 bare films that keep their phase. The largest gain was 0.00 J/m², or 0% of their mean surface energy. The records give the forms so found, but a film with no such start may have missed as much."], "members": [{"member": "HfO2", "r²SCAN+rVV10": 0.19}, {"member": "ZrO2", "r²SCAN+rVV10": 0.34}, {"member": "Hf0.5Zr0.5O2", "r²SCAN+rVV10": 0.25}]}]}